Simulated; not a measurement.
{"formula": "FeTiO3", "space_group": "R-3", "property": "how the gap and the moments change with volume and pressure", "method": {"name": "a calculation under pressure, starting from the crystal as relaxed in LDA", "program": "our DFT code", "run_in": "LDA", "as_run": ["Our DFT code calculated the response to pressure, in LDA."], "in_general": "The crystal is held at 2% less and more volume, or 1% if its gap is narrow, with its shape and atoms relaxed, in the ground state's own method and magnetic order. The gap is that method's own, and not a hybrid's. No slope counts where the two sides differ widely, as when another band edge or spin state takes over. Our DFT code or VASP gives each cell's forces, stress, moments and levels. Our DFT code relaxes the atoms, and our own scripts do so for VASP, whose stress they correct for its cutoff. They also choose the cells and take differences.", "caveats": ["The ground state's runs didn't search the filling of the open d or f shell, so a state of lower energy, perhaps with a gap, may have been missed."]}, "notes": ["Our DFT code calculated the response to pressure, in LDA."], "values": {"gap's_slope_with_the_logarithm_of_the_volume_in_eV": null, "gap's_slope_with_pressure_in_meV_per_GPa": null, "least_direct_gap's_slope_with_the_logarithm_of_the_volume_in_eV": null, "growth_of_the_moments_for_1%_more_volume_in_%": 0.03, "bulk_modulus_under_hydrostatic_pressure_in_GPa": 223}, "structure": {"cell": {"a": 4.966, "c": 13.698}, "sites": [["Fe", "6c", 0, 0, 0.149], ["Ti", "6c", 0, 0, 0.3515], ["O", "18f", 0.0181, 0.3629, 0.9194]], "relaxed_in": "LDA", "starting_structure": "a measured one from the Crystallography Open Database"}, "notes_on_the_results": {"notes": ["Under pressure: with 2% less and more volume (steps of 0.02 in ln V), and the shape and atoms relaxed, in the same magnetic order, the pressure changes by +4.66 and −4.26 GPa, which is a bulk modulus of 223 GPa. Each 1% of volume changes a by 0.28% and c by 0.44%.", "The integral of the spin density's size, which is 0.81 μB per atom, changes by −0.06% when squeezed and by +0.05% when stretched, so d ln m/d ln V is 0.03. The net moment doesn't change."]}, "run_times": {"this_calculation": ["Our DFT code, LDA relaxation in a fixed cell, 5 runs (10 atoms, 10×10×10 k-mesh, spin-polarised): from 12 s (2 steps) to 46 s (6 steps) on 16 vCPUs (AMD EPYC), summing to 2.2 min."]}}